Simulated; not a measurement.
{"formula": "Ba2IrO4", "space_group": "I4_1/acd", "property": "relaxed structure and formation energy", "method": {"name": "r²SCAN", "program": "Our DFT code, and our DFT code for spin–orbit coupling, in r²SCAN's locally collinear form", "known_error": "On oxides and halides in our tests, it missed measured formation enthalpies by 0.07 eV per atom and volumes by 1% on average. Its competing phases and elements may have used one too. Put on one zero, their energies agreed within 0.13 meV per atom in nine of ten, but about one magnetic run in fifty ended in another state."}, "notes": ["A learned potential took the relaxation's first steps, and DFT finished it. No distortion of lower symmetry was looked for, except any that an order of spins or orbitals brings, so the crystal may be unstable against one.", "The values with spin–orbit coupling rest on a further run, with no atom moved and the spins started along c. All the others leave it out. In our tests on six compounds, our DFT code and VASP differed by 0.01 eV per atom on average in the coupling's effect on the formation energy.", "The hull is built from a list of measured and predicted phases of these elements, in the same method. Most of those were relaxed by a learned potential and then loosely by DFT, which in a few left the potential's cell as it was.", "In our tests the cohesive energies of 22 transition metals missed by 0.4 eV per atom on average, and a compound carries its elements' errors in proportion.", "The states at the Fermi level are averaged over about 0.1 eV.", "A label such as O1 counts that element's sites, in the structure's order.", "The formation energy is relative to bcc Ba, fcc Ir and O₂ molecules.", "Without a U, r²SCAN can turn an insulating oxide or halide with moments into a metal.", "The magnetic orders were compared without spin–orbit coupling, which is strong on Ir, and can change which is lowest.", "r²SCAN can give a metal moments that are too large, or that the real one lacks, and can choose the wrong order."], "caution": "Some of these results are doubtful; see the notes after them.", "values": {"formation_energy_eV_per_atom": -2.128, "energy_above_hull_meV_per_atom": 12, "cohesive_energy_eV_per_atom": 5.35, "band_gap_eV": 0.0, "states_at_fermi_level_per_eV_per_atom": 0.33, "unenhanced_sommerfeld_coefficient_mJ_per_K2_per_mol_of_atoms": 0.77, "density_g_per_cm3": 8.16, "volume_Å3_per_atom": 15.43, "magnetic_order": "ferromagnetic", "kind_of_order_is_decided_in_this_method": false, "net_moment_μB_per_formula_unit": 0.95, "formation_energy_with_spin_orbit_eV_per_atom": -2.15, "band_gap_with_spin_orbit_eV": 0.0, "states_at_fermi_level_with_spin_orbit_per_eV_per_atom": 0.34, "dimensions_of_bonding": 3, "is_polar": false, "nearest_neighbours_Å": {"Ir–O": 2.01, "Ba–O": 2.67}, "neighbours": {"Ba": "9 O at 2.67 to 2.95 Å", "Ir": "6 O (4 at 2.01 and 2 at 2.06 Å) [IrO₆ octahedron]", "O1": "1 Ir at 2.06 Å and 5 Ba (1 at 2.70 and 4 at 2.84 Å)", "O2": "2 Ir at 2.01 Å (169° apart) and 4 Ba (2 at 2.67 and 2 at 2.95 Å)"}, "shortest_distances_of_other_pairs_Å": {"Ba–Ir": 3.45, "Ba–Ba": 3.93}, "lowest_mixture_of_other_formulas": [{"formula": "Ba5Ir2O9", "space_group": "P321", "share_of_atoms": 0.653, "formation_energy_eV_per_atom": -2.23, "structure_is_by_analogy": true}, {"formula": "Ba4Ir3O10", "space_group": "Cmce", "share_of_atoms": 0.347, "formation_energy_eV_per_atom": -1.971, "structure_is_from": "the Materials Project"}], "energy_above_that_mixture_meV_per_atom": 12}, "measured": ["Measured on Ba2IrO4 (I4/mmm): band gap 0.11 eV (film, 295 K, optical absorption edge)."], "structure": {"origin_choice": 2, "cell": {"a": 5.668, "c": 26.893}, "sites": [["Ba", "16d", 0, 0.25, 0.052], ["Ir", "8a", 0, 0.25, 0.375], ["O", "16d", 0, 0.25, 0.2983], ["O", "16f", 0.226, 0.476, 0.125]], "relaxed_in": "r²SCAN", "before_relaxation": {"source": "a guess, made by putting other elements into another crystal's structure, and relaxing or resizing it with learned potentials", "space_group": "I4_1/acd", "origin_choice": 2, "cell": {"a": 5.652, "c": 26.941}, "sites": [["Ba", "16d", 0, 0.25, 0.0522], ["Ir", "8a", 0, 0.25, 0.375], ["O", "16d", 0, 0.25, 0.2982], ["O", "16f", 0.2287, 0.4787, 0.125]]}}, "notes_on_the_results": {"notes": ["Through its 9 O, Ba shares faces with 5 Ba and 4 Ir, edges with 4 Ba, and corners with 8 Ba and 1 Ir. Through its 6 O, Ir shares faces with 8 Ba, and corners with 2 Ba and 4 Ir (Ir–O–Ir 169°).", "Another structure of this formula, one from the Materials Project in space group I4/mmm, lies 2 meV per atom above the crystal, which counts as a tie, and has nearly the same volume.", "The relaxed crystal is itself among the listed phases, one built by analogy with a form of Sr₂IrO₄.", "The magnetic order is undecided, since the lowest states are too close to rank with confidence.", "Spin–orbit coupling takes its largest spin moment from 0.46 to 0.30 μB.", "The run with the coupling was started afresh, and also from larger moments. The starts ended within 0.1 meV per atom of each other, and the first is given.", "With spin–orbit coupling, Ir's spin density can point many ways within each atom, and r²SCAN has no unique form for that. The run with it takes the locally collinear form, which follows the spin's direction at each point. The gap and Ir's spin can depend strongly on that choice, and on the code. The projected form, which is our DFT code's default and takes only the spin along one axis, tends to give narrower gaps, and the multicollinear form wider ones. None is known to be the most accurate. We haven't tested this form's energies or densities of states against another code."]}, "run_times": {"relaxation_and_ground_state": ["The learned potential PET-MAD, first guess at the structure, which DFT may not use (28 atoms): 13 s on 4 vCPUs (AMD EPYC).", "Our DFT code, r²SCAN single point, 2 runs (28 atoms): 17 s (64 k-points, light settings) and 30 s (25 k-points, spin-polarised) on 4 vCPUs (AMD EPYC).", "Our DFT code, r²SCAN single point, 9 runs (spin-polarised): from 13 s (28 atoms, 64 k-points, light settings) to 93 s (56 atoms, 100 k-points) on 16 vCPUs (AMD EPYC), summing to 5.3 min.", "Our DFT code, r²SCAN relaxation, 3 runs (28 atoms, spin-polarised): from 28 s (100 k-points, 7 steps) to 91 s (200 k-points, 5 steps) on 16 vCPUs (AMD EPYC), summing to 2.8 min.", "Our DFT code, r²SCAN single point, 3 runs (28 atoms, 64 k-points, spin-polarised, light settings): 36 to 93 s each on 16 vCPUs (AMD EPYC), summing to 3.1 min.", "Our DFT code, r²SCAN single point with band energies, 2 runs (28 atoms, 200 k-points, spin-polarised): 27 s (bands at 3 k-points) and 45 s (bands at 60 k-points) on 16 vCPUs (AMD EPYC).", "Our DFT code, r²SCAN single point (28 atoms, 75 k-points, with the density of states on a finer mesh, spin-polarised): 3.0 min on 16 vCPUs (Intel Xeon).", "Our DFT code, r²SCAN+SOC single point, 2 runs (28 atoms, 75 k-points, with the density of states on a finer mesh): 3.3 to 7.4 min each on 16 vCPUs (Intel Xeon).", "Together these used 7.0 vCPU-hours."]}}